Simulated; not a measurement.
{"formula": "Cs2HgSe2", "space_group": "Pbam", "property": "the gap and the moments in a hybrid functional", "method": {"name": "a hybrid functional, starting from the crystal as relaxed in r²SCAN+rVV10", "program": "dft", "settings": {"hybrid": "r2SCANh"}, "run_in": "r²SCANh", "as_run": ["The DFT code calculated the crystal as relaxed in r²SCAN+rVV10, with no atom moved, in r²SCANh, which has 10% exact exchange at every range, with the rest of exchange and correlation from r²SCAN."], "in_general": "Bands and any moments are made self-consistent in the hybrid from the ground state's magnetic order, with atoms held and without spin–orbit coupling. The less a crystal screens, the more exact exchange it needs. In our tests against 125 nonmagnetic solids' measured gaps, HSE06 was mostly nearer where PBE0 gave under 5 eV, which averaged 0.5 too wide. PBE0 was nearer above. Beyond 6.5 eV both fell short. The DFT code gives the levels and the moments, and our own scripts find the band edges among them."}, "notes": ["The DFT code calculated the crystal as relaxed in r²SCAN+rVV10, with no atom moved, in r²SCANh, which has 10% exact exchange at every range, with the rest of exchange and correlation from r²SCAN."], "values": {"band_gap_by_r²SCANh_in_eV": 2.87}, "structure": {"cell": {"a": 8.221, "b": 10.265, "c": 4.734}, "sites": [["Cs", "4g", 0.1057, 0.3314, 0], ["Hg", "2b", 0, 0, 0.5], ["Se", "4h", 0.2282, 0.5933, 0.5]], "relaxed_in": "r²SCAN+rVV10", "starting_structure": "a measured one from the Crystallography Open Database"}, "notes_on_the_results": {"notes": ["Band gap (r²SCANh): 2.87 eV, indirect, from a point near k = (0.33, 0, 0) to Γ. At their nearest, the two edges' k-points lie 0.25 Å⁻¹ apart. The least direct gap is 2.91 eV, at Γ. r²SCAN+rVV10's own gap is 2.26 eV, and its least direct gap is 2.29 eV. Here k is in the reciprocal axes of the conventional cell."]}, "run_times": {"this_calculation": ["r²SCANh single point with band energies (10 atoms, 45 k-points, bands at 10 k-points): 2.1 min on 16 vCPUs (Intel Xeon)."]}}